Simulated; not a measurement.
{"formula": "Hg2Cd3SeS4", "space_group": "I-4m2", "property": "Raman spectrum", "method": {"name": "harmonic modes at Γ, from force constants by displacements in r²SCAN+rVV10, and Born charges and Raman tensors by perturbation theory in r²SCAN, with Placzek's formula for a powder's areas at 532 nm and 300 K, off resonance", "program": "The DFT code, with our own scripts for the modes, their symmetries and their areas", "known_error": "In our tests on 40 insulators, half of 110 measured Raman lines were met within 1.4%, and nine in ten within 7%."}, "notes": ["Strongest means of largest area. Widths aren't calculated, and a narrow line may stand taller.", "Only a few kinds of bond are examined in naming a mode's motion, so it may also stretch others.", "Polar modes are given at their transverse frequencies, with only the Raman area that is scattered within about 15 cm⁻¹ of those. Their longitudinal and oblique waves scatter at other frequencies, and are left out of the lines, the total and the shares.", "The values leave out spin–orbit coupling."], "caution": "Some of these results are doubtful; see the notes after them.", "structure": {"cell": {"a": 4.186, "c": 29.56}, "sites": [["Hg", "4e", 0, 0, 0.1953], ["Cd", "2a", 0, 0, 0], ["Cd", "4e", 0, 0, 0.4029], ["Se", "2c", 0, 0.5, 0.25], ["S", "4f", 0, 0.5, 0.0486], ["S", "4f", 0, 0.5, 0.6455]], "relaxed_in": "r²SCAN+rVV10", "starting_structure": "a calculated one, made by putting other elements into a structure from the Materials Project or the Crystallography Open Database and relaxing it with the learned potential PET-OMat"}, "values": {"lines_allowed_by_symmetry": 18, "strongest_line_cm-1": null, "strongest_line_percent_of_area": null, "strongest_line_efficiency_1e-9_per_cm_per_sr": null, "total_efficiency_1e-9_per_cm_per_sr": null, "lines": [{"frequency_cm-1": 9, "symmetry": "E", "area_percent_of_strongest": null, "kinetic_energy_and_motion": "Hg 87%"}, {"frequency_cm-1": 30, "symmetry": "E", "area_percent_of_strongest": null, "kinetic_energy_and_motion": "Hg 43%, Cd 43%"}, {"frequency_cm-1": 42, "symmetry": "E", "area_percent_of_strongest": null, "kinetic_energy_and_motion": "Cd 83%, S 16%"}, {"frequency_cm-1": 50, "symmetry": "E", "area_percent_of_strongest": null, "kinetic_energy_and_motion": "Cd 86%"}, {"frequency_cm-1": 70, "symmetry": "B2", "area_percent_of_strongest": null, "kinetic_energy_and_motion": "Cd 46%, Hg 37%"}, {"frequency_cm-1": 74, "symmetry": "A1", "area_percent_of_strongest": null, "kinetic_energy_and_motion": "Hg 57%, Cd 32%"}, {"frequency_cm-1": 112, "symmetry": "A1", "area_percent_of_strongest": null, "kinetic_energy_and_motion": "Cd 54%, Hg 40%"}, {"frequency_cm-1": 134, "symmetry": "B2", "area_percent_of_strongest": null, "kinetic_energy_and_motion": "Cd 92%"}, {"frequency_cm-1": 143, "symmetry": "E", "area_percent_of_strongest": null, "kinetic_energy_and_motion": "Se 75%, Hg 18%"}, {"frequency_cm-1": 167, "symmetry": "B2", "area_percent_of_strongest": null, "kinetic_energy_and_motion": "Se 74%, Hg 16%"}, {"frequency_cm-1": 218, "symmetry": "E", "area_percent_of_strongest": null, "kinetic_energy_and_motion": "S 85%; stretches Hg–S"}, {"frequency_cm-1": 236, "symmetry": "B2", "area_percent_of_strongest": null, "kinetic_energy_and_motion": "S 73%, Cd 16%; stretches Cd–S"}, {"frequency_cm-1": 243, "symmetry": "E", "area_percent_of_strongest": null, "kinetic_energy_and_motion": "S 82%, Cd 18%; stretches Cd–S"}, {"frequency_cm-1": 260, "symmetry": "E", "area_percent_of_strongest": null, "kinetic_energy_and_motion": "S 84%; stretches Cd–S"}, {"frequency_cm-1": 273, "symmetry": "E", "area_percent_of_strongest": null, "kinetic_energy_and_motion": "S 87%; stretches Cd–S"}, {"frequency_cm-1": 275, "symmetry": "A1", "area_percent_of_strongest": null, "kinetic_energy_and_motion": "S 92%; stretches Cd–S and Hg–S"}, {"frequency_cm-1": 282, "symmetry": "B2", "area_percent_of_strongest": null, "kinetic_energy_and_motion": "S 91%; stretches Cd–S"}, {"frequency_cm-1": 287, "symmetry": "A1", "area_percent_of_strongest": null, "kinetic_energy_and_motion": "S 92%; stretches Cd–S"}], "optical_modes_by_where_symmetry_allows_them": {"Raman": "4A1", "Raman and infrared": "5B2 + 9E"}, "mean_electronic_permittivity": 7.54}, "ground_state": {"method": "r²SCAN+rVV10", "program": "dft", "energy_above_hull_meV_per_atom": 20, "magnetic_order": "none"}, "notes_on_the_results": {"notes": ["In r²SCAN+rVV10 the least direct gap is only 0.49 eV, under our limit of 0.7 eV, below which a response of third order depends strongly on the gap, and may not be converged. So the lines' areas are unsettled, and nothing that rests on them counts as a value.", "Its lines under 50 cm⁻¹ aren't counted among the strongest, in the shares or in the efficiencies. They lie close to the laser's own line, and their areas go nearly as the inverse square of an unsure frequency. As calculated, and in percent of the strongest line above 50 cm⁻¹, those areas are 84 at 9, 54 at 30 and 5 at 42 cm⁻¹.", "By the unsettled areas, the line of largest area above 50 cm⁻¹, at 74 cm⁻¹ and of symmetry A1, has an efficiency of 1273 × 10⁻⁹ per cm and steradian, and 30% of the area of all the transverse lines above 50 cm⁻¹. Together, they have 4257 × 10⁻⁹ per cm and steradian.", "In the vibration at 74 cm⁻¹, with the largest move of an atom taken as 0.1 Å, the first-order changes of length include 0.00 to +0.03 Å for Cd–S (2.54 Å long) and −0.06 Å for Hg–Se (2.64 Å long).", "For the three strongest lines above 50 cm⁻¹ by the unsettled areas, the sites with at least 15% of the kinetic energy are: Hg (57%) and Cd2 (32%) in the A1 line at 74 cm⁻¹; Se (75%) and Hg (18%) in the E line at 143 cm⁻¹; S2 (90%) in the A1 line at 275 cm⁻¹. An element's sites are numbered in the structure's order.", "With a least direct gap of only 0.49 eV in r²SCAN+rVV10, the Raman strengths are rough, and in our test a gap of 1.2 eV gave ZnO the wrong strongest line. They grow fast as a gap narrows, so any error in the gap shows in them, and a laser of 2.33 eV that is near the real gap, or above it, gives other strengths, by resonance.", "The lowest frequency is too near zero to tell whether the crystal would distort, since for such a vibration a real one under 20 cm⁻¹ can't be told from an imaginary one.", "Its harmonic spectrum, by frozen waves, leaves it unsettled whether any mode is imaginary.", "The remaining notes are on the crystal's structure and ground state.", "In r²SCAN+rVV10, a gap as narrow as this crystal's is often half the real one, or less."]}, "run_times": {"this_property": ["r²SCAN+rVV10 finite-difference Γ-point phonons with their ground state (10 atoms, 243 k-points): 2.7 min on 16 vCPUs (AMD EPYC).", "r²SCAN DFPT permittivity and Born charges with their ground state (10 atoms, 243 k-points, further k-points of its own for the field's response): 78 s on 16 vCPUs (AMD EPYC).", "r²SCAN DFPT Raman tensors and χ⁽²⁾ with their ground state (10 atoms, 49 k-points, 968-point k-mesh for the density and further k-points of its own for the field's response): 10 min on 16 vCPUs (AMD EPYC).", "Together these used 3.9 vCPU-hours."]}}